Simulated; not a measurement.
{"formula": "K3ReO5", "space_group": "P3_121", "property": "relaxed structure and formation energy", "method": {"name": "r²SCAN", "program": "dft", "known_error": "On oxides and halides in our tests, it missed measured formation enthalpies by 0.07 eV per atom and volumes by 1% on average. Its competing phases and elements may have used any of our builds. Put on one zero, their energies agreed within 0.13 meV per atom in nine of ten, but about one magnetic run in fifty ended in another state."}, "notes": ["A learned potential took the relaxation's first steps, and DFT finished it. No distortion of lower symmetry was looked for, except any that an order of spins or orbitals brings, so the crystal may be unstable against one.", "The values with spin–orbit coupling rest on a further run, with no atom moved. All the others leave it out.", "The hull is built from a list of measured and predicted phases of these elements, in the same method. Most of those were relaxed by a learned potential and then loosely by DFT, which in a few left the potential's cell as it was.", "In our tests the cohesive energies of 22 transition metals missed by 0.4 eV per atom on average, and a compound carries its elements' errors in proportion.", "A label such as K1 counts that element's sites, in the structure's order.", "The formation energy is relative to bcc K, hcp Re and O₂ molecules.", "Our list of phases has no other structure of this formula, so none was compared.", "The gap in r²SCAN is typically 20 to 30% too narrow, by our tests."], "values": {"formation_energy_eV_per_atom": -1.99, "energy_above_hull_meV_per_atom": 0, "cohesive_energy_eV_per_atom": 4.69, "band_gap_eV": 3.25, "gap_is_direct": false, "least_direct_gap_eV": 3.28, "density_g_per_cm3": 4.1, "volume_Å3_per_atom": 17.26, "magnetic_order": "none", "formation_energy_with_spin_orbit_eV_per_atom": -1.982, "band_gap_with_spin_orbit_eV": 3.19, "least_direct_gap_with_spin_orbit_eV": 3.21, "dimensions_of_bonding": 3, "is_polar": false, "nearest_neighbours_Å": {"Re–O": 1.79, "K–O": 2.62}, "neighbours": {"K1": "6 O (2 at 2.62, 2 at 2.65 and 2 at 3.05 Å)", "K2": "9 O at 2.64 to 3.48 Å [1 more O at 3.94 Å]", "Re": "5 O (3 at 1.79 and 2 at 1.85 Å) [ReO₅ trigonal bipyramid]", "O1": "1 Re at 1.79 Å and 4 K (2 at 2.64 and 2 at 3.05 Å)", "O2": "1 Re at 1.79 Å and 5 K (3 at 2.62 to 2.69 and 2 at 3.46 to 3.48 Å)", "O3": "1 Re at 1.85 Å and 5 K at 2.65 to 3.15 Å"}, "shortest_distances_of_other_pairs_Å": {"K–Re": 3.54, "K–K": 3.6}, "lowest_mixture_of_other_formulas": [{"formula": "K5ReO6", "space_group": "C2/m", "share_of_atoms": 0.667, "formation_energy_eV_per_atom": -1.845, "structure_is_by_analogy": true}, {"formula": "KReO4", "space_group": "I4_1/a", "share_of_atoms": 0.333, "formation_energy_eV_per_atom": -2.054, "structure_is_from": "the Materials Project"}], "energy_above_that_mixture_meV_per_atom": -75}, "structure": {"cell": {"a": 6.085, "c": 14.534}, "sites": [["K", "3a", 0.2818, 0, "1/3"], ["K", "6c", 0.0757, 0.3699, 0.9169], ["Re", "3b", 0.3816, 0, "5/6"], ["O", "3b", 0.6765, 0, "5/6"], ["O", "6c", 0.1573, 0.8465, 0.9244], ["O", "6c", 0.2284, 0.7009, 0.767]], "relaxed_in": "r²SCAN", "before_relaxation": {"source": "a guess, made by putting other elements into another crystal's structure, and relaxing or resizing it with learned potentials", "space_group": "P3_121", "cell": {"a": 6.08, "c": 14.648}, "sites": [["K", "3a", 0.2875, 0, "1/3"], ["K", "6c", 0.0739, 0.3672, 0.9168], ["Re", "3b", 0.3749, 0, "5/6"], ["O", "3b", 0.6699, 0, "5/6"], ["O", "6c", 0.1505, 0.845, 0.9238], ["O", "6c", 0.2196, 0.7017, 0.7672]]}}, "notes_on_the_results": {"notes": ["The relaxed crystal is itself among the listed phases, one built by analogy.", "No moments survive from a start with parallel spins.", "The band gap is indirect, from a point near k = (0.06, 0, 0.22) to M. The least direct gap lies at L. Here k is in the reciprocal axes of the conventional cell."]}, "run_times": {"relaxation_and_ground_state": ["The learned potential PET-MAD, first guess at the structure, which DFT may not use (27 atoms): 16 s on 4 vCPUs (AMD EPYC).", "r²SCAN single point, 2 runs (27 atoms, 36 k-points): 39 s and 54 s (spin-polarised) on 4 vCPUs (Intel Xeon).", "r²SCAN single point (27 atoms, 108 k-points): 22 s on 16 vCPUs (Intel Xeon).", "r²SCAN relaxation (27 atoms, 36 k-points, 5 steps): 22 s on 16 vCPUs (Intel Xeon).", "r²SCAN single point with band energies, 2 runs (27 atoms, 36 k-points): 21 s (bands at 26 k-points) and 26 s (bands at 34 k-points) on 16 vCPUs (Intel Xeon).", "r²SCAN+SOC single point with band energies (27 atoms, 36 k-points, bands at 9 k-points): 32 s on 16 vCPUs (Intel Xeon).", "Together these used 40 vCPU-minutes."]}}